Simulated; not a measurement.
{"formula": "MgIrAl5", "space_group": "P4/mmm", "property": "Mössbauer parameters", "of": {"nucleus": "193Ir"}, "method": {"name": "r²SCAN", "program": "dft", "known_error": "These runs use's own PAW data, which differ from the ground state's."}, "notes": ["Spin–orbit coupling is left out, which can move the gradients at and beside Ir. In our tests it moved some heavy elements' by next to nothing, and Bi's in Bi₂Se₃ by over half."], "values": {"sites": {"Ir": {"isomer_shift_mm_per_s": 0.91, "quadrupole_splitting_mm_per_s": 2.28, "Vzz_1e21_V_per_m2": 14.8, "asymmetry": 0, "Vzz_axis": "along c"}}}, "structure": {"cell": {"a": 4.27, "c": 6.503}, "sites": [["Mg", "1a", 0, 0, 0], ["Ir", "1b", 0, 0, 0.5], ["Al", "1c", 0.5, 0.5, 0], ["Al", "4i", 0, 0.5, 0.2933]], "relaxed_in": "r²SCAN", "starting_structure": "a guess, made by putting other elements into a known structure and scaling its cell"}, "ground_state": {"method": "r²SCAN", "program": "dft", "energy_above_hull_meV_per_atom": 51, "magnetic_order": "none"}, "notes_on_the_results": {"notes": ["The parameters are for atoms at rest. Velocities are for the γ ray of 73 keV. The splitting has the sign of eQVzz, for the ground level's tabulated quadrupole moment Q of +751 mb (Stone, IAEA, INDC(NDS)-0833, 2021).", "By Löwdin's projections in the DFT code, Ir's d orbitals hold 8.27 electrons, and dxy + dx²−y² − (dxz + dyz)/2 − dz² is −0.04, with z along the axis of Vzz. These counts move charge from anions to cations, so they compare only between sites with like neighbours, and to about 0.03 electron. A positive imbalance makes Vzz more positive, but uneven p orbitals, which aren't counted, often outweigh it.", "The isomer shift is against Ir metal, from the density at the nucleus by a straight line that is fitted to the measured shifts of 7 sites. So few sites make the known error itself unsure, and five of them are complex ions, which we calculated in salts of our own choice."]}, "run_times": {"this_property": ["r²SCAN single point with electric field gradients (7 atoms, 3,388 k-points): 18 s on 4 vCPUs (Intel Xeon).", "r²SCAN single point with electric field gradients on a coarser k-mesh as a check (7 atoms, 1,536 k-points): 14 s on 4 vCPUs (Intel Xeon).", "r²SCAN single point (7 atoms, 720 k-points): 13 s on 4 vCPUs (AMD EPYC).", "Together these used 3.0 vCPU-minutes."]}}